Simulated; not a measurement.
{"formula": "Rb2MgZnF6", "space_group": "P4/mmm", "property": "Bader charges", "method": {"name": "r²SCAN, with Bader's analysis of the density", "program": "our DFT code", "known_error": "In our tests on over 100 crystals, our DFT code's and VASP's mean charges of an element differed by 0.01 e in the median, and by about 0.3 e at most, in perchlorates, where our DFT code's match a calculation with all the electrons."}, "notes": ["Sites are numbered by element in the order of the structure's list, and are given only where an element's atoms differ by 0.05 e or more.", "A Bader charge is not an oxidation state: in a salt it's usually smaller, and in an alloy it also counts how the atoms share the space.", "Our own script averages the atoms' charges, and gives any maximum of the density on a bond between two like atoms of a non-metal or metalloid to those atoms.", "The remaining notes are on the crystal's structure and ground state.", "The gap of a halide in r²SCAN is typically 25 to 35% too narrow, by our tests."], "structure": {"cell": {"a": 5.776, "c": 4.083}, "sites": [["Rb", "2e", 0, 0.5, 0.5], ["Mg", "1a", 0, 0, 0], ["Zn", "1c", 0.5, 0.5, 0], ["F", "1b", 0, 0, 0.5], ["F", "1d", 0.5, 0.5, 0.5], ["F", "4j", 0.2472, 0.2472, 0]], "relaxed_in": "r²SCAN", "starting_structure": "a calculated one, made by putting other elements into a structure from the Materials Project or the Crystallography Open Database and relaxing it with the learned potential PET-OMat"}, "values": {"mean_charges_e": {"Rb": 0.9, "Mg": 1.8, "Zn": 1.52, "F": -0.85}, "charges_of_unlike_sites_e": {"F1": -0.9, "F2": -0.8, "F3": -0.85}, "mean_basin_volumes_Å3": {"Rb": 21.1, "Mg": 4.6, "Zn": 8.6, "F": 13.5}}, "ground_state": {"method": "r²SCAN", "program": "our DFT code", "energy_above_hull_meV_per_atom": 1, "magnetic_order": "none"}, "run_times": {"this_property": ["Our DFT code, r²SCAN single point with Bader charges (10 atoms, 300 k-points): 12 s on 4 vCPUs (Intel Xeon)."]}}